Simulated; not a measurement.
{"material": "amorphous SiO₂/largely crystalline HfO₂ with an oxide layer of Al, at 10.9×10¹⁴ cations/cm²", "family": "thinner and thicker dipole layers between amorphous silica and largely crystalline hafnia", "design": {"dopant": "Al", "codopant": null, "share": 50, "cations": 12}, "added_cations_1e14_per_cm2": {"Al": 10.88}, "method": "Learned potentials made this structure. NEP89 quenched the two films, and PET-MAD relaxed them, and then, with every mass set to 25 u, melted the middle of the stack at 5000 K, held it at 3200 K for 4.5 ps, cooled it to 1400 K in 9 ps and then to 100 K, and relaxed it. r²SCAN at 500 eV (PAW, Γ point, dipole correction) then relaxed it for up to 12 steps, towards 0.12 eV/Å. Atoms tagged 0 stayed where the potentials put them, and those tagged 2 moved as one body. The undoped stacks' and crystalline oxides' values were calculated beforehand in the DFT code, with the same PAW files. A threshold shift is the vacuum step of a blank, which is the same stack with a layer of HfO₂, less this stack's. The blank's layer has as many cations as this one. What HSE06 adds to the blank is taken from a blank with eight. No cell was tested for whether bonds still join the silica to the hafnia.", "check_against_measurements": "At this dose the method failed its check. With La, Al and Y, mean shifts from the blank were 0.37 V off, where predicting no shift gives 0.29, though the three came out in the measured order. From the stack with no layer, which wasn't the check's zero, they were 0.20 V off. The measured values were interpolated or scaled from other doses, and the other elements and quantities are unchecked at this one. Measured with Al alone, in other stacks: +40 mV for each 10¹⁴/cm² (Suarez-Segovia et al., IEEE Electron Device Letters), and +0.12 V for 0.56 nm of its oxide (Zheng et al., IEEE Transactions on Electron Devices, 2022).", "limits": "There is no silicon channel, gate metal or fixed charge, and the layer was put at the interface by hand. The potentials have no explicit long-range electrostatics. PET-MAD's energies favour large dipoles more than r²SCAN's do, so it probably exaggerates differences between layers. The slab's free faces can set its gap. The melt's height is fixed by an assumed volume for each oxide, which the added thickness mostly repeats.", "note": "This is one small glass. Its step scatters from glass to glass by 0.6 to 1.2 V, depending on the layer, so only the mean of many is a prediction. A state's shares are as the DFT code divides it among the atoms, and another division would give other shares.", "zero_of_the_shifts": "The blank only adds HfO₂ to HfO₂, which should shift nothing, yet its vacuum step lies 0.41 ± 0.05 V from that of the stack with no layer, for an unknown cause. So the zero of these shifts is unsure by about that much, and those from the blank were mostly more negative than the measured ones.", "threshold_shift_of_all_cells_V": {"mean": 0.295, "standard_error": 0.088, "cells": 125, "mean_from_the_stack_with_no_layer": 0.718}, "r2SCAN": {"vacuum_step_hafnia_less_silica_eV": -2.042, "slab_gap_eV": 4.179, "highest_filled_state_shares": {"Si": 0.02, "O": 0.95, "Hf": 0.01, "Al": 0.02}, "lowest_empty_state_shares": {"Si": 0.0, "O": 0.4, "Hf": 0.6, "Al": 0.0}, "threshold_shift_V": 0.22, "largest_force_left_eV_per_angstrom": 0.064, "dopants": {"Al": {"effective_coordination_number": 4.09, "oxygen_bond_angstrom": 1.782, "share_of_its_oxygens_on_Si": 0.34, "share_of_its_oxygens_on_Hf": 0.66}}, "Si_O_Si_bridges": 42, "oxygens_on_one_Si": 12, "O_O_bonds": 0}, "structure_from_the_learned_potentials": {"cell_angstrom": [10.5, 10.5, 29.0], "elements": "Si Si Si O O O O O Si O O O O O O O O O Si O Si O O O Si O O O O O Si O Si O O Si Si O Si Si Si O O O Si O O O Si O O Si O Si Si O O O O O O O O Si O O O Si Si O Si Si Hf O O Hf Hf O Hf O O O O O O Hf O Hf O Hf Hf O O Hf Hf O O O O Hf O O Hf O O O O Hf Hf Hf O Hf O O O O O Hf O O O O O Hf O Hf Hf O Hf O O O Hf O Hf O O O O O Hf O O O O O O O Al Al O O O O O O Al O Al O O Al O O Al O Al Al O Al Al O Al Al", "tags": "101000110010010110110100101010110101100011110110011011010001100101011000122122212221121222221212122211121121112211112121112121221111222221211121111111111111111111111111111111", "positions_angstrom": [[5.435, 9.611, 10.419], [5.356, 6.507, 5.655], [5.491, 1.699, 8.997], [4.18, 5.397, 5.494], [1.628, 4.806, 5.422], [1.114, 8.47, 7.589], [4.608, 2.481, 10.301], [0.226, 8.012, 14.152], [8.049, 5.33, 5.866], [6.78, 2.412, 8.319], [6.474, 9.315, 11.598], [6.089, 2.103, 5.803], [2.906, 4.525, 7.718], [5.137, 7.112, 14.624], [0.042, 10.028, 5.79], [1.012, 2.714, 14.537], [5.57, 4.504, 11.907], [6.75, 5.894, 5.061], [3.035, 5.579, 8.892], [3.99, 10.138, 10.857], [1.043, 8.726, 5.996], [5.404, 8.22, 9.564], [2.514, 9.02, 5.437], [9.442, 9.755, 8.123], [0.536, 1.701, 9.406], [4.476, 9.098, 7.341], [1.871, 3.938, 17.978], [7.927, 3.803, 6.375], [1.209, 9.59, 12.489], [8.487, 1.21, 6.572], [9.486, 4.12, 10.67], [10.27, 3.083, 9.682], [0.017, 8.71, 8.746], [0.167, 4.763, 11.645], [3.513, 2.834, 5.781], [1.582, 8.126, 13.15], [7.538, 9.509, 12.776], [0.571, 7.324, 5.336], [4.574, 1.642, 6.154], [4.758, 7.742, 8.175], [6.779, 6.884, 14.412], [9.077, 9.616, 12.186], [6.1, 0.347, 9.594], [7.045, 0.23, 13.705], [0.358, 5.767, 5.775], [2.074, 1.626, 9.846], [0.6, 9.003, 10.202], [5.62, 6.753, 7.237], [9.351, 6.058, 8.301], [1.736, 5.685, 9.821], [8.9, 5.109, 9.513], [4.083, 9.208, 5.76], [4.351, 5.082, 9.692], [1.625, 5.385, 11.406], [9.804, 0.37, 6.994], [9.628, 7.425, 9.051], [4.896, 7.964, 5.036], [0.142, 5.61, 7.396], [4.504, 1.344, 7.759], [8.314, 3.697, 11.658], [1.693, 6.827, 12.192], [0.369, 1.413, 7.699], [4.37, 0.25, 5.336], [4.384, 4.12, 10.981], [9.456, 5.36, 5.04], [10.286, 0.803, 10.611], [3.315, 7.041, 8.341], [10.482, 9.912, 11.397], [7.134, 1.634, 14.557], [8.207, 6.273, 7.187], [3.06, 4.377, 6.095], [7.349, 2.369, 6.783], [4.831, 4.824, 19.903], [9.997, 5.112, 23.908], [6.5, 7.918, 23.964], [8.365, 10.27, 19.79], [1.25, 9.07, 23.533], [9.999, 10.362, 23.909], [8.248, 3.819, 23.537], [4.772, 0.885, 18.185], [1.249, 7.6, 22.142], [1.247, 5.075, 21.95], [2.997, 5.112, 23.904], [8.657, 2.061, 14.744], [9.974, 1.04, 20.323], [2.999, 1.236, 22.434], [10.08, 3.728, 19.598], [8.251, 9.069, 23.537], [6.496, 2.669, 23.965], [6.498, 1.233, 22.439], [1.248, 3.82, 23.532], [8.246, 2.348, 22.151], [7.846, 3.808, 18.066], [2.999, 6.486, 22.434], [8.239, 4.958, 19.814], [4.757, 10.325, 21.951], [6.529, 6.047, 20.305], [3.0, 7.922, 23.959], [4.754, 5.076, 21.952], [4.749, 3.819, 23.534], [6.418, 0.646, 20.123], [3.069, 6.242, 20.296], [10.153, 7.59, 18.665], [8.249, 7.599, 22.148], [3.024, 1.483, 12.77], [6.493, 3.464, 20.127], [8.248, 5.072, 21.954], [3.189, 7.496, 18.549], [8.111, 5.136, 16.552], [2.443, 1.2, 14.585], [4.751, 7.6, 22.146], [9.996, 1.233, 22.437], [4.328, 8.847, 19.362], [10.324, 2.721, 16.864], [1.652, 5.873, 14.91], [7.363, 5.515, 13.832], [8.248, 10.323, 21.954], [1.49, 4.026, 16.003], [6.498, 5.11, 23.911], [9.993, 6.23, 20.318], [8.64, 6.197, 18.2], [3.533, 4.821, 15.776], [1.247, 10.325, 21.95], [1.18, 10.34, 19.882], [10.002, 7.921, 23.96], [6.576, 2.266, 18.546], [4.752, 9.07, 23.535], [1.246, 2.348, 22.143], [1.329, 4.877, 19.773], [3.41, 7.645, 16.491], [2.863, 2.252, 16.3], [4.582, 5.937, 18.204], [6.5, 6.483, 22.438], [4.749, 2.35, 22.145], [9.998, 6.484, 22.436], [6.499, 10.36, 23.913], [3.0, 10.362, 23.903], [0.65, 0.257, 15.212], [2.997, 2.672, 23.958], [3.104, 0.81, 20.205], [3.002, 2.286, 18.451], [8.629, 9.771, 15.732], [9.999, 2.671, 23.962], [10.412, 7.912, 16.595], [1.586, 8.847, 18.675], [8.419, 1.314, 18.46], [2.928, 8.124, 14.068], [7.512, 7.102, 15.916], [4.824, 4.732, 16.909], [10.183, 1.818, 15.383], [6.412, 2.767, 13.722], [8.123, 8.895, 18.328], [7.404, 8.132, 13.608], [1.167, 1.34, 18.547], [2.902, 4.36, 11.709], [5.822, 9.224, 16.373], [10.214, 9.272, 15.426], [3.062, 3.609, 20.07], [0.196, 6.671, 15.359], [9.977, 5.139, 15.755], [6.401, 1.493, 16.078], [3.252, 1.2, 11.061], [6.298, 4.688, 16.099], [1.276, 6.364, 18.406], [7.016, 4.096, 12.779], [3.886, 10.398, 15.365], [10.038, 2.249, 18.572], [4.362, 8.661, 15.36], [9.999, 9.052, 20.064], [7.538, 8.788, 16.642], [5.16, 0.366, 16.52], [4.837, 3.429, 18.13], [4.701, 10.417, 19.967], [3.308, 6.457, 15.102]]}, "structure_after_r2SCAN": {"cell_angstrom": [10.5, 10.5, 29.0], "elements": "Si Si Si O O O O O Si O O O O O O O O O Si O Si O O O Si O O O O O Si O Si O O Si Si O Si Si Si O O O Si O O O Si O O Si O Si Si O O O O O O O O Si O O O Si Si O Si Si Hf O O Hf Hf O Hf O O O O O O Hf O Hf O Hf Hf O O Hf Hf O O O O Hf O O Hf O O O O Hf Hf Hf O Hf O O O O O Hf O O O O O Hf O Hf Hf O Hf O O O Hf O Hf O O O O O Hf O O O O O O O Al Al O O O O O O Al O Al O O Al O O Al O Al Al O Al Al O Al Al", "tags": "101000110010010110110100101010110101100011110110011011010001100101011000122122212221121222221212122211121121112211112121112121221111222221211121111111111111111111111111111111", "positions_angstrom": [[5.609, 9.531, 10.372], [5.356, 6.507, 5.655], [5.533, 1.638, 8.961], [4.18, 5.397, 5.494], [1.628, 4.806, 5.422], [1.114, 8.47, 7.589], [4.67, 2.396, 10.248], [0.597, 7.771, 13.984], [8.049, 5.33, 5.866], [6.78, 2.412, 8.319], [6.753, 9.257, 11.46], [6.089, 2.103, 5.803], [2.906, 4.525, 7.718], [5.462, 6.767, 14.382], [0.042, 10.028, 5.79], [1.378, 2.404, 14.364], [5.645, 4.296, 11.884], [6.75, 5.894, 5.061], [3.084, 5.561, 8.887], [4.169, 10.014, 10.868], [1.043, 8.726, 5.996], [5.499, 8.141, 9.536], [2.514, 9.02, 5.437], [9.442, 9.755, 8.123], [0.668, 1.643, 9.378], [4.476, 9.098, 7.341], [2.378, 3.494, 17.772], [7.927, 3.803, 6.375], [1.494, 9.516, 12.406], [8.487, 1.21, 6.572], [9.625, 4.052, 10.618], [10.532, 3.075, 9.692], [0.017, 8.71, 8.746], [0.225, 4.754, 11.661], [3.513, 2.834, 5.781], [1.922, 8.017, 12.988], [7.79, 9.315, 12.674], [0.571, 7.324, 5.336], [4.574, 1.642, 6.154], [4.758, 7.742, 8.175], [7.114, 6.586, 14.187], [9.346, 9.484, 12.186], [6.174, 0.277, 9.495], [7.311, -0.02, 13.672], [0.358, 5.767, 5.775], [2.213, 1.448, 9.76], [0.727, 8.945, 10.153], [5.62, 6.753, 7.237], [9.351, 6.058, 8.301], [1.759, 5.567, 9.774], [8.991, 5.044, 9.492], [4.083, 9.208, 5.76], [4.396, 5.048, 9.702], [1.715, 5.274, 11.352], [9.804, 0.37, 6.994], [9.611, 7.432, 9.059], [4.896, 7.964, 5.036], [0.142, 5.61, 7.396], [4.504, 1.344, 7.759], [8.445, 3.448, 11.489], [1.971, 6.737, 12.026], [0.369, 1.413, 7.699], [4.37, 0.25, 5.336], [4.441, 4.011, 10.938], [9.456, 5.36, 5.04], [10.441, 0.756, 10.618], [3.315, 7.041, 8.341], [10.701, 9.854, 11.372], [7.483, 1.412, 14.431], [8.207, 6.273, 7.187], [3.06, 4.377, 6.095], [7.349, 2.369, 6.783], [5.381, 4.352, 19.623], [10.556, 4.588, 23.638], [7.06, 7.395, 23.693], [8.866, 9.817, 19.518], [1.81, 8.546, 23.262], [10.558, 9.838, 23.639], [8.807, 3.295, 23.266], [5.256, 0.443, 17.97], [1.808, 7.076, 21.871], [1.806, 4.551, 21.68], [3.557, 4.588, 23.633], [9.01, 1.832, 14.617], [10.527, 0.578, 20.053], [3.558, 0.712, 22.163], [10.597, 3.263, 19.384], [8.81, 8.545, 23.266], [7.055, 2.145, 23.694], [7.057, 0.709, 22.168], [1.808, 3.296, 23.261], [8.806, 1.824, 21.88], [8.328, 3.4, 17.769], [3.559, 5.962, 22.163], [8.769, 4.48, 19.53], [5.316, 9.801, 21.681], [7.072, 5.573, 20.04], [3.559, 7.398, 23.689], [5.313, 4.552, 21.682], [5.308, 3.296, 23.264], [6.937, 0.193, 19.868], [3.594, 5.766, 20.024], [10.702, 7.113, 18.419], [8.809, 7.075, 21.877], [3.321, 1.373, 12.66], [7.029, 2.999, 19.844], [8.807, 4.548, 21.683], [3.736, 7.042, 18.297], [8.57, 4.77, 16.292], [2.793, 0.86, 14.415], [5.311, 7.076, 21.875], [10.556, 0.71, 22.166], [4.879, 8.379, 19.099], [10.788, 2.392, 16.698], [2.106, 5.57, 14.663], [7.685, 5.261, 13.536], [8.807, 9.799, 21.684], [1.929, 3.694, 15.803], [7.057, 4.586, 23.64], [10.56, 5.751, 20.052], [9.143, 5.779, 17.956], [3.967, 4.456, 15.566], [1.806, 9.801, 21.679], [1.718, 9.875, 19.614], [10.561, 7.397, 23.689], [7.104, 1.813, 18.24], [5.312, 8.546, 23.264], [1.806, 1.825, 21.872], [1.861, 4.426, 19.514], [3.824, 7.286, 16.252], [3.311, 1.911, 16.062], [5.113, 5.492, 17.933], [7.059, 5.959, 22.167], [5.309, 1.826, 21.874], [10.557, 5.96, 22.165], [7.058, 9.836, 23.642], [3.559, 9.838, 23.632], [0.986, -0.044, 15.095], [3.556, 2.148, 23.687], [3.634, 0.324, 19.961], [3.518, 1.849, 18.212], [8.977, 9.411, 15.574], [10.558, 2.147, 23.691], [10.84, 7.563, 16.391], [2.125, 8.352, 18.468], [8.957, 0.885, 18.206], [3.287, 7.99, 13.86], [7.89, 6.739, 15.678], [5.305, 4.286, 16.634], [10.555, 1.527, 15.214], [6.704, 2.5, 13.595], [8.446, 8.48, 18.125], [7.634, 7.891, 13.408], [1.698, 0.868, 18.266], [2.955, 4.212, 11.657], [6.201, 8.854, 16.114], [10.568, 8.965, 15.282], [3.612, 3.13, 19.831], [0.651, 6.362, 15.111], [10.432, 4.826, 15.501], [6.81, 1.214, 15.972], [3.406, 1.069, 10.964], [6.77, 4.306, 15.813], [1.797, 5.893, 18.097], [7.167, 3.844, 12.604], [4.29, 10.101, 15.162], [10.582, 1.784, 18.373], [4.694, 8.357, 15.1], [10.507, 8.608, 19.748], [7.896, 8.392, 16.444], [5.593, -0.0, 16.282], [5.348, 2.991, 17.855], [5.236, 9.952, 19.695], [3.766, 6.082, 14.894]]}, "run_times": ["melt and quench of 2 cells with the learned potential PET-MAD, 64 runs (174 atoms): 3,056 to 6,190 s each on 4 vCPUs (AMD EPYC).", "r²SCAN relaxation, 128 runs (174 atoms): 103 to 1,002 s each on 16 vCPUs (AMD EPYC, Intel Xeon).", "HSE06 single point, 4 runs (174 atoms): 357 to 930 s each on 16 vCPUs (AMD EPYC, Intel Xeon)."]}